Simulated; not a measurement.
{"formula": "NaCuZrSe2S", "space_group": "Cmcm", "property": "relaxed structure and formation energy", "method": {"name": "r²SCAN", "program": "dft", "known_error": "On compounds other than oxides and halides in our tests, it missed measured formation enthalpies by 0.06 eV per atom and volumes by 1.6% on average. Its competing phases and elements may have used any of our builds. Put on one zero, their energies agreed within 0.13 meV per atom in nine of ten, but about one magnetic run in fifty ended in another state."}, "notes": ["A learned potential took the relaxation's first steps, and DFT finished it. No distortion of lower symmetry was looked for, except any that an order of spins or orbitals brings, so the crystal may be unstable against one.", "The hull is built from a list of measured and predicted phases of these elements, in the same method. Most of those were relaxed by a learned potential and then loosely by DFT, which in a few left the potential's cell as it was.", "In our tests the cohesive energies of 22 transition metals missed by 0.4 eV per atom on average, and a compound carries its elements' errors in proportion.", "Our list of phases has no other structure of this formula, so none was compared.", "r²SCAN puts Cu's and Ag's filled d levels too high, so such a compound's gap is typically 0.6 to 1.1 eV too narrow, and can close."], "caution": "Some of these results are doubtful; see the notes after them.", "values": {"formation_energy_eV_per_atom": -1.3, "energy_above_hull_meV_per_atom": 6, "cohesive_energy_eV_per_atom": 4.41, "band_gap_eV": 0.53, "gap_is_direct": false, "least_direct_gap_eV": 0.59, "density_g_per_cm3": 4.83, "volume_Å3_per_atom": 21.07, "magnetic_order": "none", "dimensions_of_bonding": 3, "is_polar": false, "nearest_neighbours_Å": {"Cu–S": 2.32, "Cu–Se": 2.4, "Zr–S": 2.65, "Na–S": 2.96}, "neighbours": {"Na": "2 S at 2.96 Å and 6 Se (4 at 3.17 and 2 at 3.33 Å)", "Cu": "2 S at 2.32 Å, 2 Se at 2.40 Å and 4 Zr at 3.15 Å [CuS₂Se₂ tetrahedron]", "Zr": "2 S at 2.65 Å, 4 Se at 2.70 Å and 4 Cu at 3.15 Å [ZrS₂Se₄ octahedron]", "Se": "1 Cu at 2.40 Å, 2 Zr at 2.70 Å and 3 Na (2 at 3.17 and 1 at 3.33 Å)", "S": "2 Cu at 2.32 Å (110° apart), 2 Zr at 2.65 Å and 2 Na at 2.96 Å"}, "shortest_distances_of_other_pairs_Å": {"Na–Cu": 3.59, "Na–Na": 3.81, "Cu–Cu": 3.81, "Zr–Zr": 3.81}, "lowest_mixture_of_other_formulas": [{"formula": "NaCuZrSe3", "space_group": "Pnma", "share_of_atoms": 0.667, "formation_energy_eV_per_atom": -1.252, "structure_is_from": "the Materials Project"}, {"formula": "NaCuZrS3", "space_group": "Cmcm", "share_of_atoms": 0.333, "formation_energy_eV_per_atom": -1.412, "structure_is_from": "the Materials Project"}], "energy_above_that_mixture_meV_per_atom": 6}, "structure": {"cell": {"a": 3.807, "b": 13.422, "c": 9.898}, "sites": [["Na", "4c", 0, 0.2611, 0.25], ["Cu", "4c", 0, 0.5288, 0.25], ["Zr", "4a", 0, 0, 0], ["Se", "8f", 0, 0.3634, 0.5566], ["S", "4c", 0, 0.9303, 0.25]], "relaxed_in": "r²SCAN", "before_relaxation": {"source": "a calculated one from the Open Quantum Materials Database", "space_group": "Cmcm", "cell": {"a": 3.774, "b": 13.569, "c": 9.853}, "sites": [["Na", "4c", 0, 0.2576, 0.25], ["Cu", "4c", 0, 0.5305, 0.25], ["Zr", "4a", 0, 0, 0], ["Se", "8f", 0, 0.3617, 0.5545], ["S", "4c", 0, 0.9301, 0.25]]}}, "notes_on_the_results": {"notes": ["With a gap as narrow as this crystal's, r²SCAN can put the wrong valley lowest, as it does in Ge.", "Through its 6 Se and 2 S, Na shares faces with 2 Na, edges with 4 Na, 3 Cu and 6 Zr, and corners with 4 Cu and 4 Zr. Through its 2 Se and 2 S, Cu shares edges with 3 Na and 4 Zr, and corners with 4 Na and 2 Cu (Cu–S–Cu 110°). Through its 4 Se and 2 S, Zr shares edges with 6 Na, 4 Cu and 2 Zr, and corners with 4 Na and 2 Zr (Zr–S–Zr 139°).", "The formation energy is relative to bcc Na, fcc Cu, ω-Zr (lower in r²SCAN than its usual form), trigonal Se and orthorhombic S₈.", "No moments survive from a start with parallel spins.", "The band gap is indirect, from Γ to the zone-boundary point k = (0, 1, 0). The least direct gap lies at Γ. Here k is in the reciprocal axes of the conventional cell."]}, "run_times": {"relaxation_and_ground_state": ["The learned potential PET-MAD, first guess at the structure, which DFT may not use (12 atoms): 12 s on 4 vCPUs (Intel Xeon).", "r²SCAN single point, 3 runs (12 atoms): from 13 s (160 k-points) to 19 s (192 k-points) on 4 vCPUs, summing to 47 s.", "r²SCAN relaxation (12 atoms, 96 k-points, 5 steps): 14 s on 16 vCPUs (Intel Xeon).", "r²SCAN single point with band energies (12 atoms, 96 k-points, bands at 99 k-points): 13 s on 16 vCPUs (Intel Xeon).", "r²SCAN single point with band energies (12 atoms, 96 k-points, bands at 8 k-points): 11 s on 4 vCPUs (Intel Xeon).", "Together these used 12 vCPU-minutes."]}}